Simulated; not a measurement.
{"material": "amorphous Ni₆₇Ca₁₆P₁₂W₅", "family": "amorphous metals", "design": {"base": "Ni", "second": "P", "second_percent": 12, "third": "W", "third_percent": 5, "fourth": "Ca", "fourth_percent": 16}, "nominal_atomic_percent": {"Ca": 16.0, "Ni": 67.0, "P": 12.0, "W": 5.0}, "method": "The learned potential PET-MAD-S 1.6 cooled 6 melts of about 100 atoms (starting temperature 1800 to 2100 K) at 19 to 23 K/ps, with its pressure corrected to DFT's, to 45% of their starting temperature, and then to 300 K in a few ps. r²SCAN then relaxed each glass's atoms and volume at 0 K. So fast a quench leaves more disorder than a real glass has, and the composition may really crystallise or unmix. VASP then calculated the cells in r²SCAN at one k-point, without spin. A cell counts as relaxed if no force is over 0.15 eV/Å. For the moduli, our DFT code relaxed the atoms of each cell further, to a tolerance of 0.01 eV/Å, in r²SCAN at one k-point, at VASP's volume and with spin treated as in VASP. In the cells that gave moduli, no atom moved by more than 0.06 Å. Our DFT code then relaxed the atoms again under each of six strains, at ±1%. A cell gives no moduli if an atom then moves by over 0.15 Å. The cells that stay elastic may be stiffer than the others. One k-point is coarse for a metal, so a finer mesh could move the moduli either way. The moduli are Voigt's averages, an upper bound. Neighbours are counted within the mean of their solid-angle shells (but within 0.4 Å of the sum of their covalent radii for a pair of B or P with B, Si, P or Ge), and their means are over the atoms. The mean bond length averages each kind of bond's median. In the list of neighbours alone, the pairs of Ca and W with any metal are instead counted up to the first minimum in each pair's radial distribution function, pooled over our metallic glasses: 5.02 Å for Ca–Ca, 4.02 Å for Ca–Ni, 4.22 Å for Ca–W, 3.42 Å for Ni–W and 3.74 Å for W–W. Those minima are broad, and cutoffs that were 0.1 Å shorter would lower the count around Ca by 3% and W by 1%. The longest of those pairs needn't touch. The solid-angle shells leave out a large atom's furthest neighbours, so the mean coordination number is under this list's average of 12.8, and the mean bond length is shorter than it would be over this list's pairs. Counts up to those minima weren't in the check against measurements. The formation energy is from the elements' crystals and molecules, whose runs had their own cutoff and k-meshes, with no correction.", "check_against_measurements": {"summary": "Against measurements on amorphous metals, this method's mean error, and its root-mean-square error in a change, were: density 3% high and 9% (31 cases); Young's modulus 9% low and 17% (58 cases, and 2 with no value). Over amorphous materials of all sorts, they were 1% high and 2% for 50 bond lengths, and 1% high and 13% for 53 coordination numbers. No formation energy or thermal conductivity was compared. Magnetisations were compared almost only for alloys rich in Fe, Co and Ni. The spins start parallel, so a dilute alloy can keep a moment here and really be no ferromagnet, as Co₄₅Y₅₅ did, with 0.12 T. Moduli for which DFT relaxed the atoms under strain, as here, weren't compared with measurements. In those that were, a learned potential proposed how the atoms shift, which relaxes them less fully, and so gives stiffer values. So this record's method is probably further below measured moduli, on average, than that comparison shows.", "properties": {"density": {"bar": "missed, with an error in a change of 9%, against a bar of 5.5% and 80% for predicting no change", "least_change_taken_as_resolved": "10%"}, "Young's modulus": {"bar": "unchecked", "least_change_taken_as_resolved": "22%"}}}, "density_g_per_cm3": {"mean": 6.842, "standard_error": 0.023, "cells": 6}, "youngs_modulus_gpa": {"mean": 84.784, "standard_error": 0.843, "cells": 4}, "mean_coordination": {"mean": 11.33, "standard_error": 0.034, "cells": 6}, "mean_bond_length_angstrom": {"mean": 2.657, "standard_error": 0.003, "cells": 6}, "formation_energy_ev_per_atom": {"mean": -0.213, "standard_error": 0.003, "cells": 6}, "reuss_lower_bound_on_youngs_modulus_gpa": 74.467, "neighbours": {"Ca": {"Ca": {"number": 4.812, "median_distance_angstrom": 3.835}, "Ni": {"number": 11.896, "median_distance_angstrom": 3.064}, "P": {"number": 2.271, "median_distance_angstrom": 3.039}, "W": {"number": 0.479, "median_distance_angstrom": 3.54}}, "Ni": {"Ca": {"number": 2.841, "median_distance_angstrom": 3.064}, "Ni": {"number": 7.01, "median_distance_angstrom": 2.499}, "P": {"number": 1.087, "median_distance_angstrom": 2.217}, "W": {"number": 0.853, "median_distance_angstrom": 2.536}}, "P": {"Ca": {"number": 3.028, "median_distance_angstrom": 3.039}, "Ni": {"number": 6.069, "median_distance_angstrom": 2.217}, "W": {"number": 0.083, "median_distance_angstrom": 2.591}}, "W": {"Ca": {"number": 1.533, "median_distance_angstrom": 3.54}, "Ni": {"number": 11.433, "median_distance_angstrom": 2.536}, "P": {"number": 0.2, "median_distance_angstrom": 2.591}, "W": {"number": 1.067, "median_distance_angstrom": 2.971}}}, "notes_on_the_results": {"remarks": ["Cell 2 gave no elastic constants. An atom moved by over 0.15 Å under a strain of 1%, which doesn't count as elastic.", "Cell 3 gave no elastic constants. An atom moved by over 0.15 Å under a strain of 1%, which doesn't count as elastic."]}, "run_times": ["tight r²SCAN relaxation in our DFT code, 6 runs (100 atoms): 26 to 71 s each on 16 vCPUs (AMD EPYC, Intel Xeon).", "r²SCAN relaxations in our DFT code at a strain of each sign, 29 runs (100 atoms): 58 to 243 s each on 16 vCPUs (AMD EPYC, Intel Xeon)."]}